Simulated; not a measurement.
{"formula": "AgF3", "space_group": "Im-3", "property": "effective masses", "method": {"name": "r²SCAN without spin–orbit coupling or phonons, as the bare bands' conductivity masses, averaged over each edge's carriers at 300 K", "program": "The DFT code and BoltzTraP2 26.3.1", "known_error": "We have no test on magnets, whose masses depend strongly on the functional."}, "notes": ["The distance to the next band is the least at one k-point, among the states within 0.1 eV of the edge.", "Spin–orbit coupling splits a degenerate valence top, and in our tests on nine cubic crystals made the holes' density-of-states mass 1.8 times lighter.", "The moments are held in their order, which a real crystal may have lost at 300 K. Another order, even of nearly the same energy, can halve or double a heavy mass.", "The remaining notes are on the crystal's structure and ground state.", "r²SCAN can choose the wrong magnetic order, or give one to a crystal that really has none."], "caution": "Some of these results are doubtful; see the notes after them.", "structure": {"cell": {"a": 7.97}, "sites": [["Ag", "8c", 0.25, 0.25, 0.25], ["F", "24g", 0, 0.2086, 0.2859]], "relaxed_in": "r²SCAN", "starting_structure": "a calculated one from the Open Quantum Materials Database"}, "values": {"electron_mass_mₑ": 0.93, "electron_density_of_states_mass_mₑ": 3.9, "effective_density_of_conduction_states_at_300_K_per_cm3": 1.9e+20, "distance_to_the_next_conduction_band_of_its_spin_eV": 0.0, "hole_mass_mₑ": 0.53, "hole_density_of_states_mass_mₑ": 4.3, "effective_density_of_valence_states_at_300_K_per_cm3": 2.2e+20, "distance_to_the_next_valence_band_of_its_spin_eV": 0.0}, "ground_state": {"method": "r²SCAN", "program": "dft", "energy_above_hull_meV_per_atom": 0, "magnetic_order": "antiferromagnetic"}, "notes_on_the_results": {"notes": ["Three bands of one spin meet at the valence top, to within 5 meV.", "The gap of these bands, 0.54 eV, is well under HSE06's, 2.01, so their edges may be other states than the real ones, or have other shapes.", "The magnetic cell is twice as large as the crystal's primitive cell. That folds the bands, so the next band can be the same one, brought from another wavevector.", "The remaining notes are on the crystal's structure and ground state.", "Without a U, the gap in r²SCAN of a compound with moments on an open d shell can be several times too narrow."]}, "run_times": {"this_property": ["r²SCAN single point with band energies, 11 runs (32 atoms, 6×6×6 k-mesh, spin-polarised): from 22 s (bands at 1 k-point) to 2.2 min (bands at 160 k-points) on 16 vCPUs (AMD EPYC), summing to 14 min.", "BoltzTraP2, band interpolation and Boltzmann transport (32 atoms, 32 bands, 573 irreducible k-points): 12 s on 4 vCPUs (AMD EPYC).", "Together these used 3.7 vCPU-hours."]}}